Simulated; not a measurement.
{"formula": "Pb2MnV2O8(OH)", "space_group": "P2_1/m", "property": "refractive index and optical absorption", "method": {"name": "r²SCAN+U by independent particles, moved to HSE06's gap, without excitons, local fields, phonons or spin–orbit coupling", "program": "dft", "known_error": "We have no test on magnets, and in our tests on 54 other crystals with direct gaps over 1.2 eV, it missed the refractive index measured below the gap by 3% on average."}, "notes": ["The onsets share the error of HSE06's gap. In our tests on 44 magnetic insulators of 3d metals, HSE06 missed the measured gap, mostly an edge of absorption, by 0.7 eV on average, and was usually too wide.", "Coordinates of k are in the reciprocal axes of the conventional cell.", "The remaining notes are on the crystal's structure and ground state.", "In our tests on oxides, the gap in r²SCAN with a U missed measured ones by 0.5 eV on average, and was about as often too wide as too narrow.", "r²SCAN+U can choose the wrong magnetic order, or give one to a crystal that really has none."], "caution": "Some of these results are doubtful; see the notes after them.", "values": {"refractive_index_at_long_wavelengths": 2.18, "electronic_permittivity": 4.73, "refractive_index_at_589_nm": 2.25, "refractive_index_at_589_nm_by_polarisation": {"along b": 2.19, "perpendicular to the bc plane": 2.22, "along c": 2.34}, "birefringence_at_long_wavelengths": 0.138, "birefringence_at_589_nm": 0.152, "abbe_number": null, "onset_of_direct_absorption_at_1_per_μm_eV": 3.29, "onset_above_band_gap_eV": 0.73, "onset_of_direct_absorption_at_10_per_μm_eV": 4.57, "direct_absorption_at_589_nm_per_μm": 0, "efficiency_of_an_ideal_solar_cell_0.5_μm_thick_by_direct_absorption_percent": 2.5}, "structure": {"cell": {"a": 7.692, "b": 6.221, "c": 8.684, "beta": 110.64}, "sites": [["Pb", "2e", 0.2791, 0.25, 0.7498], ["Pb", "2e", 0.6646, 0.25, 0.577], ["Mn", "2a", 0, 0, 0], ["V", "2e", 0.0357, 0.25, 0.3356], ["V", "2e", 0.4488, 0.25, 0.1736], ["O", "2e", 0.2123, 0.25, 0.0661], ["O", "2e", 0.263, 0.25, 0.4536], ["O", "2e", 0.5523, 0.25, 0.0321], ["O", "2e", 0.8348, 0.25, 0.9248], ["O", "2e", 0.916, 0.25, 0.4622], ["O", "4f", 0.0187, 0.5178, 0.7872], ["O", "4f", 0.4835, 0.5289, 0.6984], ["H", "2e", 0.7349, 0.25, 0.9731]], "relaxed_in": "r²SCAN+U (U = 1.7 eV on Mn and 1 eV on V)", "starting_structure": "a measured one from the Crystallography Open Database"}, "ground_state": {"method": "r²SCAN+U", "program": "dft", "energy_above_hull_meV_per_atom": 0, "magnetic_order": "ferromagnetic", "kind_of_order_is_decided_in_this_method": false}, "notes_on_the_results": {"notes": ["Every transition is moved up by 1.39 eV, which makes the least direct gap 2.60 eV, as in HSE06. The band gap in HSE06 is 2.56 eV, and without phonons nothing is absorbed between the two.", "The transition across r²SCAN+U's least direct gap, at a point near k = (0.3, 0, 0.33), is forbidden or nearly so: its Kane energy 2|p|²/m is under 0.01 eV. No transition at that point up to 3.0 eV higher has a mean Kane energy of 1 eV.", "Direct absorption that is under 1 per μm, but can still matter in a thick piece, begins at the least direct gap of 2.60 eV.", "Some polarisation reaches 1 per μm at 3.10 eV, and at 4.16 eV all of them do, a spread of 1.06 eV. The first polarisation lies along b and the last at 35° from a, 90° apart. In between, the strongest absorption falls back to 0.61 per μm, at 3.24 eV.", "Up to 10 eV, the mean ε₂, smoothed, has peaks of 0.32 at 3.5 eV and 8.1 at 7.7 eV.", "The mean index rises by 0.0588 from 656 to 486 nm, for an Abbe number of 21.2, which doesn't count, since the crystal absorbs at or near those wavelengths.", "Sunlight (AM1.5G) offers 5.5 mA/cm² above the band gap of 2.56 eV, of which a film 500 nm thick on a mirror, with no reflection at its front, absorbs 1.2. With only the radiative loss of a perfect absorber with that gap, a film's efficiency would be 2.5%. That is as uncertain as the absorption near the edge.", "The shift exceeds the gap that it corrects, so the strength of the absorption near the edge is uncertain. Where that absorption is strong, the index is uncertain too, even at long wavelengths. In a magnet one shift for all transitions is crude, and those within an ion's own shell, which colour many such crystals, are missing. If p, d or f levels of Pb form a band edge, spin–orbit coupling mixes them, which can brighten a weak or forbidden transition, though not one that parity forbids, and can shrink the spread between polarisations.", "The remaining notes are on the crystal's structure and ground state.", "The magnetic order is undecided, since the lowest states are too close to rank with confidence."]}, "run_times": {"this_property": ["HSE06 single point with band energies (30 atoms, 24 k-points, bands at 5 k-points, spin-polarised): 86 s on 16 vCPUs (AMD EPYC).", "r²SCAN+U single point with independent-particle optics, 2 runs (30 atoms, 100 k-points, spin-polarised): 89 s (1 k-point for the optics, 68 empty bands) and 22 min (116 empty bands) on 16 vCPUs (AMD EPYC).", "Together these used 6.7 vCPU-hours."]}}